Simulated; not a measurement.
{"property": "core-level binding energies and their shifts (XPS)", "surface": "α-cristobalite SiO₂(101) with 4.9 single silanols per nm²", "species": "GaMe2(OiPr) (isopropoxodimethylgallium), adsorbed whole. Its Ga is bonded to 1 O of the surface. It accepts 2 hydrogen bonds.", "structure_from": "r²SCAN+rVV10 in our DFT code relaxed it, after a search with a learned potential. It's the lowest structure found in which the adsorbate stays whole, and its reactions, which may lead lower, weren't searched for. In that functional it lies at -1.47 eV from the clean slab and the free adsorbate.", "series": ["Core levels after adsorption of compounds of Ga on α-cristobalite SiO₂(101) with 4.9 single silanols per nm², changing the ligands", "Core levels after adsorption of the compounds MMe2(OiPr) on α-cristobalite SiO₂(101) with 4.9 single silanols per nm², changing the central atom M", "Core levels after adsorption of GaMe2(OiPr) on the metals, nitrides and oxides that meet in selective deposition, changing the surface"], "slab": "The slab was cut from the bulk crystal, with two sheets of tetrahedra. Its lowest layers are held at the bulk's places, and their cut bonds are capped with H. Its top was annealed with the learned potential PET-MAD-S 1.6, and r²SCAN+rVV10 then chose among several forms. Here its cell has 65 O, 32 Si, 29 H, Ga and 5 C in all, on 1.63 nm², which makes 0.61 of the added species per nm².", "definition": "A binding energy is the energy that takes one electron out of that atom's core shell, with the other electrons relaxed and the nuclei held, as in the main line of an X-ray photoelectron spectrum (XPS). It counts from the clean face's vacuum level, with the substrate's own lines held where they are on the clean face, as spectra are aligned in practice. A measured spectrum counts from the sample's Fermi level, and so lies several eV lower, so it's the distances between the lines here, the substrate's included, that compare with one. A shift is this line less the other, so that a positive one is a higher binding energy. Its initial-state part is the change in the depth of the shell's Kohn–Sham level without a hole, and its final-state part is the rest, which is negative where the hole is better screened. Satellites, multiplets and vibrations are left out.", "method": "Plane-wave PAW DFT in VASP 6.6.1, in r²SCAN, HSE06 and PBEsol, all on that one structure, with a cutoff of 450 eV, real-space projectors, Gaussian smearing of 0.05 eV, the Γ point, and the Coulomb kernel cut off across the vacuum. The PAW files are O, Si_GW, H, Ga_d and C. Each energy is the difference of two self-consistent total energies, with and without the hole (ΔSCF). The hole is spherical and has no spin, and the rest of the core is frozen. The runs have no spin. The electron leaves the slab. Our own classical correction turns the thin slab, with a hole in every cell, into a thick solid with one hole. It treats the hole as a charge in a layered dielectric (after Komsa and Pasquarello, Phys. Rev. Lett. 110, 095505, 2013), whose permittivity is the slab's own answer to a field in r²SCAN. With a hole the bands' fillings are held, with few or no empty bands, so VASP's warnings of too few bands and of their order are expected. The energy is minimised until a step gains under 3 meV, or for at most 16 steps (twice, if those still gain over 30), in PBEsol from the ground state's orbitals, and then in each other functional from the last one's. That aims at the state which grows out of the ground state, though where the hole pulls an empty level down, electrons can drift into it. Charges are Bader's, from critic2, and count the hole's own. They're only a rough guide to a shift, since a hole makes its atom's basin swell, and the border between two atoms of one element moves easily. So a species' gain of Bader electrons overstates what the hole draws from the slab, most of all where its atom is bonded to the surface. A bond here is a distance within about 0.4 Å of the sum of two covalent radii.", "scale": "The calculation gives only differences, so each functional is made to match one measured line of each element, which no shift depends on: Ga 2p3/2 at 1116.4 eV from the Fermi level in gallium (as given by the X-Ray Data Booklet), with HSE06 made to match r²SCAN on GaMe3 gas instead; O 1s at 539.9 eV in H2O gas (as given by Ozaki et al., 2016); C 1s at 290.84 eV in CH4 gas (as given by Wang and Chong, 2025); Si 2p3/2 at 107.1 eV in SiH4 gas (our estimate from the 107.3 eV that Ozaki et al., 2016 give for Si 2p, which we take for the doublet's centre). ", "known_errors": "Our lab check was on OH, water and small molecules on oxides, half of them on TiO₂. r²SCAN missed 14 measured shifts between two lines of one element in one sample by 0.30 eV on average, or 11% of their mean size (HSE06 by 0.31 eV and PBEsol by 0.29 eV), and by 1.1 at most, and had the right sign in 14 of the 14 of 0.2 eV or more. It missed 4 distances between lines of unlike elements by 0.34 eV on average, or 0.16% (HSE06 by 0.26 eV and PBEsol by 0.53 eV), and by 0.5 at most. That met our own marks. It had no case like this one, with such a species on this sort of substrate, so these values' errors may be larger. The scale of Ga is set in a metallic crystal, and carries over to other materials less well. On such scales r²SCAN's binding energies of gases were off from measurements by -0.1 to +0.1 eV for Sn, -1.2 to -0.3 eV for Ti, -1.1 to -0.3 eV for Cr, +0.3 to +0.4 eV for Fe and +0.2 to +0.9 eV for Co (at most 0.3%), and no other element was tested. A distance between such a line and another element's has that error too, and shifts between like compounds should be surer. On the molecules by which we chose the PAW files, r²SCAN's shifts differed on average from those of all-electron PySCF, whose whole core relaxes, by 0.04 eV for Ga (2%; 4 molecules; 0.29 eV in the final-state part alone), 0.03 eV for O (2%; 8 molecules; 0.05 eV in the final-state part alone), 0.05 eV for C (1%; 10 molecules; 0.03 eV in the final-state part alone) and 0.18 eV for Si (7%; 6 molecules; 0.11 eV in the final-state part alone). In tests on a few insulators and semiconductors, a line moved by 0.03 eV on average and 0.16 at most with the holes twice as far apart, at the same coverage (21 holes, in PBEsol); by 0.03 eV on average and 0.10 at most with a thicker slab (9 holes, in PBEsol); by 0.01 eV on average and 0.08 at most with a finer k-mesh (15 holes, in PBEsol); by 0.03 eV on average and 0.13 at most with a cutoff of 600 eV and exact projectors (9 holes, in r²SCAN). Between our thin slabs of one compound, the distance of the substrate's own lines from each other varies by up to about 0.4 eV (0.7 in SrTiO₃). No shift of a surface species from a free molecule was checked against measurements, and such a one also has the error of the face's vacuum level. The lines are for this coverage, and include the field of the species in the other cells. In three PBEsol tests outside metals, a quarter of the coverage moved a line by 0.14 to 0.37 eV, or 14 to 27% of the species' change to the vacuum level. A line also depends on its structure: bonds 0.02 Å shorter moved one molecule's Hf 4f by 0.22 eV.", "substrate": {"about": "Its own lines are of a hole on one atom near the clean slab's middle, which is only 4 Å under its outermost atoms, moved by their initial-state shifts to the mean of that element's atoms there.", "binding_energy_eV": {"Si 2p3/2": {"r²SCAN": 108.64, "HSE06": 108.69, "PBEsol": 108.4}, "O 1s": {"r²SCAN": 537.97, "HSE06": 537.95, "PBEsol": 537.94}}, "electronic_permittivity_in_the_slab's_middle_in_r²SCAN": 2.2, "change_of_the_vacuum_level_from_the_clean_face's_in_r²SCAN_eV": -0.39}, "lines": [{"line": "Ga 2p3/2", "atom": "Ga1", "which_is": "Ga in GaMe2(OiPr), bonded to O and 2 C, and to O of the surface", "atoms_like_it_with_itself": 1, "bond_lengths_ang": {"O": [1.91], "C": [1.95, 1.95], "surface O": [2.14]}, "height_over_the_clean_face's_outermost_heavy_atom_ang": 1.7, "binding_energy_eV": {"r²SCAN": 1123.05, "HSE06": 1123.09, "PBEsol": 1122.91}, "shifts": [{"from": "free GaMe2(OiPr)'s Ga bonded to O and 2 C", "eV": {"r²SCAN": -0.25, "HSE06": -0.27, "PBEsol": -0.28}, "initial-state_part_in_r²SCAN_eV": 0.36, "final-state_part_in_r²SCAN_eV": -0.61}], "in_r²SCAN": {"bader_charge_without_and_with_the_hole_e": [1.46, 1.77], "species'_gain_of_bader_electrons_with_the_hole": 0.12, "correction_for_the_hole's_images_already_included_eV": 2.26}}, {"line": "O 1s", "atom": "O2", "which_is": "O in GaMe2(OiPr), bonded to C and Ga", "atoms_like_it_with_itself": 1, "bond_lengths_ang": {"C": [1.45], "Ga": [1.91]}, "hydrogen_bonds": ["accepted from O, 1.63 Å from the H", "accepted from O, 1.65 Å from the H"], "height_over_the_clean_face's_outermost_heavy_atom_ang": 1.4, "binding_energy_eV": {"r²SCAN": 536.8, "HSE06": 536.77, "PBEsol": 536.96}, "shifts": [{"from": "the substrate's own line", "eV": {"r²SCAN": -1.17, "HSE06": -1.18, "PBEsol": -0.98}, "initial-state_part_in_r²SCAN_eV": -0.5, "final-state_part_in_r²SCAN_eV": -0.67}, {"from": "free GaMe2(OiPr)'s O bonded to C and Ga", "eV": {"r²SCAN": 0.37, "HSE06": 0.39, "PBEsol": 0.36}, "initial-state_part_in_r²SCAN_eV": 1.09, "final-state_part_in_r²SCAN_eV": -0.72}], "in_r²SCAN": {"bader_charge_without_and_with_the_hole_e": [-1.21, -0.73], "species'_gain_of_bader_electrons_with_the_hole": 0.14, "correction_for_the_hole's_images_already_included_eV": 2.25}}, {"line": "C 1s", "atom": "C3", "which_is": "C in GaMe2(OiPr), bonded to 3 H and Ga", "atoms_like_it_with_itself": 2, "bond_lengths_ang": {"H": [1.09, 1.09, 1.09], "Ga": [1.95]}, "height_over_the_clean_face's_outermost_heavy_atom_ang": 1.3, "binding_energy_eV": {"r²SCAN": 289.27, "HSE06": 289.28, "PBEsol": 289.32}, "shifts": [{"from": "free GaMe2(OiPr)'s C bonded to 3 H and Ga (the mean of 2 such atoms, at 289.89 eV in r²SCAN, which lie from 289.82 to 289.96)", "eV": {"r²SCAN": -0.63, "HSE06": -0.64, "PBEsol": -0.67}, "initial-state_part_in_r²SCAN_eV": 0.11, "final-state_part_in_r²SCAN_eV": -0.74}], "in_r²SCAN": {"bader_charge_without_and_with_the_hole_e": [-0.33, -1.23], "species'_gain_of_bader_electrons_with_the_hole": 0.07, "range_of_the_like_atoms'_initial-state_shifts_from_this_one_eV": [0.0, 0.17], "correction_for_the_hole's_images_already_included_eV": 2.22}}, {"line": "C 1s", "atom": "C4", "which_is": "C in GaMe2(OiPr), bonded to H, O and 2 C", "atoms_like_it_with_itself": 1, "bond_lengths_ang": {"H": [1.1], "O": [1.45], "C": [1.52, 1.52]}, "height_over_the_clean_face's_outermost_heavy_atom_ang": 2.6, "binding_energy_eV": {"r²SCAN": 291.84, "HSE06": 291.89, "PBEsol": 291.87}, "shifts": [{"from": "free GaMe2(OiPr)'s C bonded to H, O and 2 C", "eV": {"r²SCAN": 0.22, "HSE06": 0.23, "PBEsol": 0.19}, "initial-state_part_in_r²SCAN_eV": 0.82, "final-state_part_in_r²SCAN_eV": -0.6}], "in_r²SCAN": {"bader_charge_without_and_with_the_hole_e": [0.52, -0.58], "species'_gain_of_bader_electrons_with_the_hole": 0.09, "correction_for_the_hole's_images_already_included_eV": 2.32}}, {"line": "C 1s", "atom": "C5", "which_is": "C in GaMe2(OiPr), bonded to 3 H and C", "atoms_like_it_with_itself": 2, "bond_lengths_ang": {"H": [1.09, 1.09, 1.09], "C": [1.52]}, "height_over_the_clean_face's_outermost_heavy_atom_ang": 2.2, "binding_energy_eV": {"r²SCAN": 290.08, "HSE06": 290.09, "PBEsol": 290.08}, "shifts": [{"from": "free GaMe2(OiPr)'s C bonded to 3 H and C (the mean of 2 such atoms, at 290.18 eV in r²SCAN, which lie from 290.10 to 290.26)", "eV": {"r²SCAN": -0.1, "HSE06": -0.09, "PBEsol": -0.14}, "initial-state_part_in_r²SCAN_eV": 0.53, "final-state_part_in_r²SCAN_eV": -0.63}], "in_r²SCAN": {"bader_charge_without_and_with_the_hole_e": [0.0, -1.1], "species'_gain_of_bader_electrons_with_the_hole": 0.06, "range_of_the_like_atoms'_initial-state_shifts_from_this_one_eV": [0.0, 0.3], "correction_for_the_hole's_images_already_included_eV": 2.29}}, {"line": "O 1s", "atom": "O6", "which_is": "surface O bonded to H and Si, and to Ga of the species", "atoms_like_it_with_itself": 1, "bond_lengths_ang": {"H": [0.97], "Si": [1.66], "species Ga": [2.14]}, "height_over_the_clean_face's_outermost_heavy_atom_ang": 0.1, "binding_energy_eV": {"r²SCAN": 539.44, "HSE06": 539.43, "PBEsol": 539.35}, "shifts": [{"from": "the substrate's own line", "eV": {"r²SCAN": 1.47, "HSE06": 1.48, "PBEsol": 1.41}, "initial-state_part_in_r²SCAN_eV": 1.28, "final-state_part_in_r²SCAN_eV": 0.19}], "in_r²SCAN": {"bader_charge_without_and_with_the_hole_e": [-1.55, null], "correction_for_the_hole's_images_already_included_eV": 2.1}}], "agreement_of_the_functionals": {"shifts_whose_sign_they_agree_on": 6, "shifts_whose_sign_they_disagree_on": 0, "other_shifts_within_0.1_eV_of_zero_in_one_or_more": 1, "their_mean_span": "0.07 eV, or 11% of the shifts' mean size"}, "clean_face's_top_atoms'_binding_energies_in_r²SCAN_eV": ["O bonded to H and Si, 0.3 Å deep: 538.52", "O bonded to 2 Si, 1.3 Å deep: 538.13", "O bonded to 2 Si, 1.9 Å deep: 538.04", "O bonded to 2 Si, 2.9 Å deep: 537.98"], "structure": {"about": "In Å, with z along the outward normal. The atoms with lines are numbered, and the rest of the species and the slab's nearest atoms follow.", "cell_ang": [[12.857, 0.0, 0.0], [-2.052, 12.692, 0.0], [0.0, 0.0, 23.0]], "atoms": ["Ga1 0.00 0.00 0.00", "O2 -1.88 0.07 -0.36", "C3 0.77 1.72 -0.46", "C4 -2.67 -0.11 0.85", "C5 -4.15 -0.13 0.52", "O6 0.69 -1.16 -1.66", "C 0.40 -1.37 1.33", "H 1.47 -1.57 1.34", "H -0.12 -2.29 1.10", "H 0.11 -1.07 2.34", "H 1.86 1.69 -0.51", "H 0.40 2.09 -1.42", "H 0.49 2.46 0.30", "C -2.35 1.01 1.83", "H -1.30 1.01 2.13", "H -2.58 1.97 1.38", "H -2.95 0.90 2.74", "H -2.39 -1.08 1.29", "H -4.71 -0.41 1.41", "H -4.49 0.85 0.21", "H -4.37 -0.86 -0.26", "H 0.66 -2.13 -1.59", "H -2.42 -1.05 -1.42", "H -2.56 1.32 -1.18", "Si 1.00 -0.51 -3.16", "H -5.33 1.62 -1.72", "O -2.87 -1.79 -1.90", "O -3.11 2.02 -1.63", "O -0.29 0.38 -3.50", "O 1.17 -1.71 -4.21", "O 2.31 0.42 -3.04", "O -1.47 3.66 -3.00", "O 1.04 3.80 -3.74", "O -6.25 1.64 -2.03", "O 1.07 -4.61 -2.05", "Si -0.43 4.43 -3.97"]}, "run_times": ["the ground state of a slab in VASP, in PBEsol and then r²SCAN and then HSE06, with its answer to a field (132 atoms): 1,480 s on 16 vCPUs (AMD EPYC).", "a core hole of a slab in VASP, in PBEsol and then r²SCAN and then HSE06, 6 runs (132 atoms): 739 to 1,038 s each on 16 vCPUs (AMD EPYC, Intel Xeon)."]}